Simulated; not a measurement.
{"formula": "K3NaMo2O8", "space_group": "P-3m1", "property": "refractive index and optical absorption", "method": {"name": "r²SCAN by independent particles, moved to HSE06's gap, without excitons, local fields, phonons or spin–orbit coupling", "program": "dft", "known_error": "In our tests on 54 crystals with direct gaps over 1.2 eV, it missed the refractive index measured below the gap by 3% on average, while Abbe numbers were about a quarter too high, and absorption near the edge was often only half the measured."}, "notes": ["The onsets share the error of HSE06's gap. In our tests on 35 oxides of early transition metals to which it gave over 4 eV, HSE06's gap was always wider than the measured one, mostly an edge of absorption, by 1.0 eV on average.", "The remaining notes are on the crystal's structure and ground state.", "In a wide-gap oxide of Ti, V, Nb, Ta, Mo or W, the gap in r²SCAN is typically 0 to 15% below the measured edge of absorption, by our tests."], "structure": {"cell": {"a": 5.995, "c": 7.618}, "sites": [["K", "1a", 0, 0, 0], ["K", "2d", "1/3", "2/3", 0.3484], ["Na", "1b", 0, 0, 0.5], ["Mo", "2d", "1/3", "2/3", 0.7863], ["O", "2d", "1/3", "2/3", 0.0168], ["O", "6i", 0.1748, 0.8252, 0.7001]], "relaxed_in": "r²SCAN", "starting_structure": "a calculated one from the Materials Cloud three-dimensional crystals database, as copied in the data set Massive Atomic Diversity"}, "values": {"refractive_index_at_long_wavelengths": 1.77, "electronic_permittivity": 3.14, "refractive_index_at_589_nm": 1.8, "refractive_index_at_589_nm_by_polarisation": {"across c": 1.79, "along c": 1.83}, "birefringence_at_long_wavelengths": 0.041, "birefringence_at_589_nm": 0.044, "abbe_number": 35, "onset_of_direct_absorption_at_1_per_μm_eV": 6.12, "onset_above_band_gap_eV": 0.05, "onset_of_direct_absorption_at_10_per_μm_eV": 6.2, "direct_absorption_at_589_nm_per_μm": 0, "efficiency_of_an_ideal_solar_cell_0.5_μm_thick_by_direct_absorption_percent": 0.0}, "ground_state": {"method": "r²SCAN", "program": "dft", "energy_above_hull_meV_per_atom": 5, "magnetic_order": "none"}, "notes_on_the_results": {"notes": ["Every transition is moved up by 1.11 eV, which makes the least direct gap 6.08 eV, as in HSE06. That is also its band gap, to within 0.02 eV.", "The transition across r²SCAN's least direct gap, at M, is forbidden or nearly so: its Kane energy 2|p|²/m is under 0.01 eV. The first transition at that point whose mean Kane energy is 1 eV or more lies 0.22 eV higher.", "The polarisations' onsets lie close together: their spread, from where one reaches 1 per μm to where all do, is 0.06 eV.", "Up to 13 eV, the mean ε₂, smoothed, has peaks of 7.7 at 6.4 eV, 5.3 at 8.5 eV, 5.3 at 9.3 eV and 4.4 at 11.4 eV."]}, "run_times": {"this_property": ["HSE06 single point with band energies (14 atoms, 36 k-points, bands at 4 k-points): 21 s on 16 vCPUs (AMD EPYC).", "r²SCAN single point with independent-particle optics, 2 runs (14 atoms, 100 k-points): 13 s (1 k-point for the optics, 40 empty bands) and 8.2 min (59 empty bands) on 4 vCPUs (AMD EPYC).", "Together these used 39 vCPU-minutes."]}}